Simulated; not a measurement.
{"material": "amorphous SiO₂/largely crystalline HfO₂ with an oxide layer of 75% Ge and 25% Sc", "family": "dipole layers between amorphous silica and largely crystalline hafnia", "design": {"dopant": "Ge", "codopant": "Sc", "share": 25}, "added_cations_1e14_per_cm2": {"Ge": 5.44, "Sc": 1.81}, "method": "Learned potentials made this structure. NEP89 quenched the two films, and PET-MAD relaxed them, and then, with every mass set to 25 u, melted the middle of the stack at 5000 K, held it at 3200 K for 4.5 ps, cooled it to 1400 K in 9 ps and then to 100 K, and relaxed it. r²SCAN at 500 eV (PAW, Γ point, dipole correction) then relaxed it for up to 12 steps, towards 0.12 eV/Å. Atoms tagged 0 stayed where the potentials put them, and those tagged 2 moved as one body. The undoped stacks' and crystalline oxides' values were calculated beforehand in the DFT code, with the same PAW files. A threshold shift is the vacuum step of a blank, which is the same stack with a layer of HfO₂, less this stack's.", "check_against_measurements": "This method missed its check: for six elements, differences between mean shifts were 0.32 V off, where 0.25 was allowed and predicting no change gives 0.44. That supports a large change's direction, and not its size. The other quantities are unchecked. No measured shift was compared for Ge. Measured with Sc alone, in other stacks: −0.05 V for a whole film of its oxide, with fixed charge taken out (Adachi et al., ECS Transactions 11(4), 157, 2007).", "limits": "There is no silicon channel, gate metal or fixed charge, and the layer was put at the interface by hand. The potentials have no explicit long-range electrostatics. PET-MAD's energies favour large dipoles more than r²SCAN's do, so it probably exaggerates differences between layers. The slab's free faces can set its gap. The melt's height is fixed by an assumed volume for each oxide, which the added thickness mostly repeats.", "note": "This is one small glass. Its step scatters from glass to glass by 0.6 to 1.2 V, depending on the layer, so only the mean of many is a prediction. A state's shares are as the DFT code divides it among the atoms, and another division would give other shares.", "zero_of_the_shifts": "The blank only adds HfO₂ to HfO₂, which should shift nothing, yet its vacuum step lies 0.26 ± 0.05 V from that of the stack with no layer, for an unknown cause. So the zero of these shifts is unsure by about that much, and those from the blank were mostly more negative than the measured ones. This layer's mean shift is negative from the blank and positive from the stack with no layer, so the calculation doesn't show which way it moves a threshold.", "threshold_shift_of_all_cells_V": {"mean": -0.176, "standard_error": 0.079, "cells": 125, "mean_from_the_stack_with_no_layer": 0.093}, "r2SCAN": {"vacuum_step_hafnia_less_silica_eV": -2.186, "slab_gap_eV": 3.684, "highest_filled_state_shares": {"O": 0.94, "Si": 0.02, "Hf": 0.0, "Ge": 0.0, "Sc": 0.03}, "lowest_empty_state_shares": {"O": 0.58, "Si": 0.01, "Hf": 0.12, "Ge": 0.26, "Sc": 0.04}, "threshold_shift_V": 0.724, "largest_force_left_eV_per_angstrom": 0.119, "dopants": {"Ge": {"effective_coordination_number": 4.22, "oxygen_bond_angstrom": 1.782, "share_of_its_oxygens_on_Si": 0.45, "share_of_its_oxygens_on_Hf": 0.5}, "Sc": {"effective_coordination_number": 3.72, "oxygen_bond_angstrom": 1.965, "share_of_its_oxygens_on_Si": 0.5, "share_of_its_oxygens_on_Hf": 0.38}}, "Si_O_Si_bridges": 40, "oxygens_on_one_Si": 16, "O_O_bonds": 0}, "structure_from_the_learned_potentials": {"cell_angstrom": [10.5, 10.5, 29.0], "elements": "O Si O O O O O O O O O O O Si Si Si O O Si Si O O O O Si Si O Si Si O Si O Si O O O O Si O Si Si O O O Si O O O O O Si O O O O O O O Si O Si O Si O O Si Si Si Si O O O Hf O O Hf Hf O O O O O O O O O O O O Hf O O O Hf O Hf O O O O O O Hf O Hf O O Hf Hf Hf O O Hf O O O Hf Hf O O O O Hf O Hf Hf O Hf O Hf O Hf O O Hf Hf O O O Hf O O O Hf O Ge O O Sc O Ge O O Ge Ge O Ge O O O Sc O O O O O Ge", "tags": "01100111000100001100110111110001100100111000001010010110000111100011001111121122222111212221111211212221112211212222112211212122112221122211121211111111111111111111111", "positions_angstrom": [[9.02, 7.674, 6.039], [7.266, 7.666, 13.568], [3.879, 5.895, 12.716], [6.569, 7.898, 8.648], [5.704, 0.952, 7.69], [3.654, 8.464, 13.358], [4.604, 0.099, 14.449], [2.728, 1.701, 9.668], [7.184, 9.766, 6.101], [5.627, 4.313, 5.472], [6.888, 3.154, 7.357], [1.792, 2.536, 11.862], [9.786, 10.264, 5.998], [10.114, 6.482, 6.377], [3.222, 9.884, 6.319], [6.782, 3.162, 5.729], [9.846, 6.536, 12.38], [5.68, 3.542, 18.168], [4.653, 4.762, 6.738], [9.652, 3.538, 6.013], [5.607, 5.95, 10.322], [8.653, 7.513, 10.257], [3.261, 10.345, 7.871], [5.951, 2.594, 9.752], [3.22, 9.866, 14.011], [2.038, 7.865, 9.714], [1.914, 9.502, 9.791], [9.856, 6.533, 10.764], [9.175, 4.836, 8.635], [6.327, 1.685, 5.238], [5.993, 0.391, 6.166], [7.44, 9.867, 10.214], [3.202, 6.965, 13.745], [0.166, 2.249, 5.872], [3.303, 5.57, 6.314], [0.72, 7.269, 10.376], [5.41, 5.811, 7.704], [2.508, 6.942, 6.731], [6.934, 8.834, 12.516], [5.931, 2.355, 11.384], [7.881, 8.613, 9.341], [2.224, 7.022, 8.323], [3.272, 8.268, 6.238], [9.987, 6.098, 7.969], [8.67, 9.215, 6.529], [1.891, 0.118, 5.697], [6.362, 6.268, 16.868], [4.352, 3.371, 7.575], [6.566, 0.981, 11.92], [10.084, 5.055, 5.566], [0.534, 0.724, 6.401], [9.78, 4.986, 10.16], [1.067, 7.062, 6.019], [1.972, 0.044, 13.328], [3.316, 7.393, 10.576], [8.748, 9.251, 8.151], [8.274, 3.358, 5.157], [9.363, 3.619, 7.596], [5.638, 2.512, 8.163], [4.353, 2.329, 11.721], [7.526, 10.178, 11.795], [2.352, 3.155, 14.489], [1.3, 3.185, 13.272], [4.597, 10.316, 5.598], [0.81, 0.624, 8.03], [6.348, 6.304, 8.904], [3.033, 2.76, 10.89], [0.388, 6.014, 13.5], [2.168, 0.381, 8.92], [7.698, 5.417, 8.899], [8.684, 8.052, 14.325], [1.59, 7.072, 13.734], [0.228, 7.43, 18.634], [6.033, 7.658, 14.614], [6.842, 8.856, 20.016], [1.885, 0.747, 23.41], [1.875, 10.316, 19.729], [7.559, 8.974, 16.686], [3.634, 7.146, 23.842], [3.634, 9.953, 23.783], [7.133, 9.955, 23.79], [7.136, 1.896, 23.841], [3.635, 4.704, 23.788], [7.06, 0.882, 20.118], [7.219, 3.588, 20.219], [0.128, 6.039, 20.086], [8.875, 4.75, 21.834], [1.742, 3.411, 18.225], [8.884, 7.472, 22.026], [8.884, 0.75, 23.413], [5.383, 9.998, 21.829], [5.946, 0.675, 17.854], [10.463, 2.368, 13.627], [5.321, 10.314, 19.705], [0.267, 8.834, 20.17], [1.885, 5.998, 23.415], [7.304, 6.066, 19.466], [1.999, 8.861, 18.139], [8.874, 9.999, 21.828], [1.199, 0.681, 17.554], [7.132, 4.706, 23.796], [5.384, 4.75, 21.833], [5.386, 0.749, 23.414], [2.699, 9.545, 15.659], [5.514, 4.796, 19.64], [3.58, 0.798, 19.738], [3.634, 1.894, 23.84], [0.135, 3.335, 22.314], [10.432, 2.224, 18.384], [1.825, 4.71, 19.707], [1.882, 4.746, 21.832], [5.532, 4.703, 14.588], [3.636, 8.584, 22.312], [1.885, 2.22, 22.023], [5.385, 7.471, 22.029], [1.882, 9.995, 21.827], [6.87, 7.664, 18.255], [8.94, 4.932, 19.649], [0.132, 9.954, 23.78], [0.136, 7.146, 23.84], [3.663, 4.059, 20.185], [0.138, 0.832, 19.923], [0.135, 8.583, 22.31], [8.794, 0.926, 18.178], [7.135, 3.34, 22.317], [8.829, 10.093, 19.72], [7.136, 7.148, 23.843], [3.635, 3.335, 22.314], [0.043, 3.501, 20.106], [7.105, 2.214, 18.586], [0.136, 1.895, 23.839], [8.883, 6.0, 23.418], [5.387, 2.222, 22.028], [9.643, 5.815, 17.771], [9.379, 4.46, 16.158], [5.386, 5.999, 23.418], [8.885, 2.223, 22.026], [0.134, 4.704, 23.786], [2.252, 6.457, 18.661], [4.66, 10.497, 16.424], [4.891, 6.646, 19.029], [1.885, 7.469, 22.025], [3.645, 1.504, 16.719], [7.134, 8.589, 22.314], [1.037, 4.714, 12.837], [5.41, 6.226, 15.426], [6.688, 3.575, 12.152], [9.002, 10.449, 12.326], [0.03, 0.484, 13.368], [3.236, 4.326, 10.403], [9.034, 8.885, 15.798], [3.678, 6.569, 15.291], [8.86, 8.292, 18.718], [1.156, 9.74, 16.519], [3.535, 7.738, 18.713], [7.341, 6.149, 12.978], [6.96, 4.531, 13.58], [0.076, 2.923, 16.395], [4.798, 8.882, 17.906], [8.712, 3.49, 18.103], [2.195, 2.704, 16.34], [8.071, 3.94, 14.789], [0.058, 8.272, 16.65], [10.203, 10.233, 15.349], [3.554, 8.762, 20.182], [10.276, 5.688, 14.948], [3.988, 5.833, 10.965]]}, "structure_after_r2SCAN": {"cell_angstrom": [10.5, 10.5, 29.0], "elements": "O Si O O O O O O O O O O O Si Si Si O O Si Si O O O O Si Si O Si Si O Si O Si O O O O Si O Si Si O O O Si O O O O O Si O O O O O O O Si O Si O Si O O Si Si Si Si O O O Hf O O Hf Hf O O O O O O O O O O O O Hf O O O Hf O Hf O O O O O O Hf O Hf O O Hf Hf Hf O O Hf O O O Hf Hf O O O O Hf O Hf Hf O Hf O Hf O Hf O O Hf Hf O O O Hf O O O Hf O Ge O O Sc O Ge O O Ge Ge O Ge O O O Sc O O O O O Ge", "tags": "01100111000100001100110111110001100100111000001010010110000111100011001111121122222111212221111211212221112211212222112211212122112221122211121211111111111111111111111", "positions_angstrom": [[9.02, 7.674, 6.039], [7.026, 7.6, 13.536], [3.686, 5.922, 12.683], [6.569, 7.898, 8.648], [5.704, 0.952, 7.69], [3.343, 8.466, 13.356], [4.265, 0.062, 14.526], [2.682, 1.712, 9.674], [7.184, 9.766, 6.101], [5.627, 4.313, 5.472], [6.888, 3.154, 7.357], [1.703, 2.564, 11.864], [9.786, 10.264, 5.998], [10.114, 6.482, 6.377], [3.222, 9.884, 6.319], [6.782, 3.162, 5.729], [9.677, 6.543, 12.376], [5.264, 3.492, 18.198], [4.653, 4.762, 6.738], [9.652, 3.538, 6.013], [5.576, 5.934, 10.318], [8.67, 7.536, 10.231], [3.261, 10.345, 7.871], [5.902, 2.574, 9.759], [2.893, 9.834, 14.058], [2.025, 7.865, 9.713], [1.884, 9.497, 9.774], [9.838, 6.535, 10.764], [9.175, 4.836, 8.635], [6.327, 1.685, 5.238], [5.993, 0.391, 6.166], [7.396, 9.859, 10.206], [2.958, 6.945, 13.725], [0.166, 2.249, 5.872], [3.303, 5.57, 6.314], [0.748, 7.23, 10.444], [5.41, 5.811, 7.704], [2.508, 6.942, 6.731], [6.711, 8.738, 12.447], [5.817, 2.313, 11.377], [7.873, 8.62, 9.33], [2.224, 7.022, 8.323], [3.272, 8.268, 6.238], [9.987, 6.098, 7.969], [8.67, 9.215, 6.529], [1.891, 0.118, 5.697], [6.037, 6.224, 16.859], [4.352, 3.371, 7.575], [6.356, 0.899, 11.916], [10.084, 5.055, 5.566], [0.534, 0.724, 6.401], [9.776, 4.986, 10.161], [1.067, 7.062, 6.019], [1.666, 0.069, 13.402], [3.344, 7.442, 10.538], [8.748, 9.251, 8.151], [8.274, 3.358, 5.157], [9.363, 3.619, 7.596], [5.638, 2.512, 8.163], [4.249, 2.365, 11.728], [7.322, 10.107, 11.792], [2.069, 3.162, 14.539], [1.11, 3.177, 13.242], [4.597, 10.316, 5.598], [0.81, 0.624, 8.03], [6.348, 6.304, 8.904], [2.941, 2.794, 10.888], [0.16, 5.965, 13.518], [2.168, 0.381, 8.92], [7.698, 5.417, 8.899], [8.403, 8.008, 14.353], [1.349, 7.02, 13.799], [-0.2, 7.356, 18.681], [5.77, 7.596, 14.553], [6.402, 8.794, 20.055], [1.429, 0.679, 23.453], [1.434, 10.238, 19.76], [7.19, 8.93, 16.71], [3.178, 7.078, 23.884], [3.178, 9.885, 23.825], [6.677, 9.887, 23.833], [6.68, 1.828, 23.883], [3.179, 4.635, 23.83], [6.631, 0.831, 20.169], [6.778, 3.522, 20.256], [-0.333, 5.973, 20.135], [8.419, 4.682, 21.877], [1.304, 3.358, 18.273], [8.428, 7.403, 22.069], [8.428, 0.681, 23.455], [4.927, 9.93, 21.871], [5.522, 0.635, 17.911], [10.246, 2.384, 13.551], [4.894, 10.255, 19.756], [-0.154, 8.767, 20.205], [1.429, 5.93, 23.457], [6.868, 5.995, 19.491], [1.611, 8.766, 18.166], [8.418, 9.931, 21.871], [0.759, 0.545, 17.667], [6.677, 4.638, 23.838], [4.928, 4.682, 21.876], [4.93, 0.68, 23.457], [2.332, 9.457, 15.69], [5.073, 4.729, 19.671], [3.142, 0.71, 19.812], [3.178, 1.826, 23.883], [-0.32, 3.266, 22.357], [10.016, 2.139, 18.424], [1.379, 4.641, 19.756], [1.426, 4.677, 21.875], [5.277, 4.652, 14.542], [3.181, 8.516, 22.354], [1.43, 2.151, 22.065], [4.929, 7.403, 22.072], [1.426, 9.926, 21.87], [6.465, 7.6, 18.276], [8.501, 4.86, 19.674], [-0.324, 9.885, 23.823], [-0.32, 7.078, 23.883], [3.219, 4.001, 20.224], [-0.304, 0.772, 19.993], [-0.321, 8.515, 22.353], [8.365, 0.856, 18.226], [6.679, 3.271, 22.36], [8.392, 10.036, 19.766], [6.68, 7.079, 23.885], [3.18, 3.267, 22.357], [-0.403, 3.428, 20.151], [6.689, 2.161, 18.626], [-0.32, 1.826, 23.882], [8.427, 5.932, 23.46], [4.931, 2.153, 22.071], [9.231, 5.751, 17.801], [9.078, 4.4, 16.181], [4.93, 5.931, 23.461], [8.429, 2.155, 22.069], [-0.322, 4.636, 23.828], [1.819, 6.385, 18.742], [4.262, 10.447, 16.488], [4.469, 6.564, 19.0], [1.429, 7.4, 22.067], [3.16, 1.39, 16.804], [6.678, 8.52, 22.357], [0.844, 4.705, 12.819], [5.148, 6.177, 15.381], [6.607, 3.497, 12.165], [8.748, 10.373, 12.441], [-0.266, 0.485, 13.461], [3.164, 4.353, 10.391], [8.671, 8.855, 15.83], [3.431, 6.538, 15.266], [8.434, 8.225, 18.786], [0.798, 9.642, 16.572], [3.116, 7.67, 18.739], [7.166, 6.072, 12.998], [6.736, 4.47, 13.585], [-0.284, 2.812, 16.42], [4.385, 8.834, 17.957], [8.316, 3.418, 18.121], [1.822, 2.697, 16.372], [7.774, 3.866, 14.846], [-0.344, 8.2, 16.7], [9.873, 10.196, 15.418], [3.111, 8.664, 20.227], [10.007, 5.582, 14.944], [3.937, 5.857, 10.936]]}, "run_times": ["melt and quench of 2 cells with the learned potential PET-MAD, 64 runs (167 atoms): 2,068 to 11,118 s each on 4 vCPUs (AMD EPYC, Intel Xeon).", "r²SCAN relaxation, 128 runs (167 atoms): 99 to 1,210 s each on 16 vCPUs (AMD EPYC, Intel Xeon).", "HSE06 single point, 4 runs (167 atoms): 429 to 736 s each on 16 vCPUs (AMD EPYC)."]}